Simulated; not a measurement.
{"formula": "Ca3ScSe4", "space_group": "P4/mmm", "property": "relaxed structure and formation energy", "method": {"name": "r²SCAN", "program": "dft", "known_error": "On compounds other than oxides and halides in our tests, it missed measured formation enthalpies by 0.06 eV per atom and volumes by 1.6% on average. Its competing phases and elements may have used any of our builds. Put on one zero, their energies agreed within 0.13 meV per atom in nine of ten, but about one magnetic run in fifty ended in another state."}, "notes": ["A learned potential took the relaxation's first steps, and DFT finished it. No distortion of lower symmetry was looked for, except any that an order of spins or orbitals brings, so the crystal may be unstable against one.", "The hull is built from a list of measured and predicted phases of these elements, in the same method. Most of those were relaxed by a learned potential and then loosely by DFT, which in a few left the potential's cell as it was.", "In our tests the cohesive energies of 22 transition metals missed by 0.4 eV per atom on average, and a compound carries its elements' errors in proportion.", "The states at the Fermi level are averaged over about 0.1 eV.", "A label such as Ca1 counts that element's sites, in the structure's order.", "The formation energy is relative to fcc Ca, hcp Sc (ferromagnetic in r²SCAN, unlike the real metal; the moments lower that metal by about 40 meV per Sc atom) and trigonal Se.", "Our list of phases has no other structure of this formula, so none was compared."], "values": {"formation_energy_eV_per_atom": -2.146, "energy_above_hull_meV_per_atom": 56, "cohesive_energy_eV_per_atom": 4.69, "band_gap_eV": 0.0, "states_at_fermi_level_per_eV_per_atom": 0.28, "unenhanced_sommerfeld_coefficient_mJ_per_K2_per_mol_of_atoms": 0.66, "density_g_per_cm3": 4.08, "volume_Å3_per_atom": 24.45, "magnetic_order": "none", "dimensions_of_bonding": 3, "is_polar": false, "nearest_neighbours_Å": {"Sc–Se": 2.79, "Ca–Se": 2.86}, "neighbours": {"Ca1": "6 Se (4 at 2.90 and 2 at 3.02 Å) [CaSe₆ octahedron]", "Ca2": "6 Se (1 at 2.86, 4 at 2.90 and 1 at 2.95 Å) [CaSe₆ octahedron]", "Sc": "6 Se (2 at 2.79 and 4 at 2.90 Å) [ScSe₆ octahedron]", "Se1": "6 Ca (4 at 2.90 and 2 at 2.95 Å)", "Se2": "2 Ca at 2.86 Å and 4 Sc at 2.90 Å", "Se3": "1 Sc at 2.79 Å and 5 Ca (4 at 2.90 and 1 at 3.02 Å)"}, "lowest_mixture_of_other_formulas": [{"formula": "CaSe", "space_group": "Fm-3m", "share_of_atoms": 0.75, "formation_energy_eV_per_atom": -2.324, "structure_is_from": "the Materials Project"}, {"formula": "ScSe", "space_group": "P6_3/mmc", "share_of_atoms": 0.25, "formation_energy_eV_per_atom": -1.836, "structure_is_by_analogy": true}], "energy_above_that_mixture_meV_per_atom": 56}, "structure": {"cell": {"a": 4.102, "c": 11.623}, "sites": [["Ca", "1a", 0, 0, 0], ["Ca", "2h", 0.5, 0.5, 0.2542], ["Sc", "1b", 0, 0, 0.5], ["Se", "1c", 0.5, 0.5, 0], ["Se", "1d", 0.5, 0.5, 0.5], ["Se", "2g", 0, 0, 0.2602]], "relaxed_in": "r²SCAN", "before_relaxation": {"source": "a calculated one from the Open Quantum Materials Database", "space_group": "P4/mmm", "cell": {"a": 4.109, "c": 11.645}, "sites": [["Ca", "1a", 0, 0, 0], ["Ca", "2h", 0.5, 0.5, 0.2541], ["Sc", "1b", 0, 0, 0.5], ["Se", "1c", 0.5, 0.5, 0], ["Se", "1d", 0.5, 0.5, 0.5], ["Se", "2g", 0, 0, 0.2602]]}}, "notes_on_the_results": {"notes": ["Through its 6 Se, Ca1 shares edges with 12 Ca, and corners with 4 Ca (Ca–Se–Ca 180°) and 2 Sc. Through its 6 Se, Ca2 shares edges with 8 Ca and 4 Sc, and corners with 6 Ca (Ca–Se–Ca 177 to 180°). Through its 6 Se, Sc shares edges with 8 Ca and 4 Sc, and corners with 2 Ca and 4 Sc (Sc–Se–Sc 180°).", "The ScSe in the mixture lies 33 meV per atom below a measured form, which is in space group Fm-3m (COD 1537916).", "No lower state came from starting with parallel or opposed spins. The first, coarse run had moments, which died in the relaxation."]}, "run_times": {"relaxation_and_ground_state": ["The learned potential PET-MAD, first guess at the structure, which DFT may not use (8 atoms): 11 s on 4 vCPUs (Intel Xeon).", "r²SCAN single point, 11 runs: from 7 s (8 atoms, 243 k-points, light settings) to 23 s (16 atoms, 98 k-points, spin-polarised, light settings) on 4 vCPUs, summing to 2.2 min.", "r²SCAN single point (16 atoms, 128 k-points, spin-polarised, light settings): 11 s on 16 vCPUs (AMD EPYC).", "r²SCAN relaxation, 2 runs (8 atoms, 196 k-points, spin-polarised, 4 steps): 11 to 12 s each on 16 vCPUs.", "r²SCAN single point with band energies (8 atoms, 256 k-points, bands at 115 k-points): 17 s on 4 vCPUs (Intel Xeon).", "Together these used 20 vCPU-minutes."]}}